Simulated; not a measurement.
{"formula": "WNi5Rh2", "space_group": "C2/m", "property": "magnetic ground state among collinear orders", "method": {"name": "r²SCAN", "program": "dft", "known_error": "On metals of V to Ni other than oxides and halides in our tests, it told rightly whether a magnet has a net moment or is an antiferromagnet in 82 of 96, made strong magnets' net moments 14% too large on average, and gave moments to 13 of 22 that have no magnetic order. Its competing phases and elements may have used any of our builds. Put on one zero, their energies agreed within 0.13 meV per atom in nine of ten, but about one magnetic run in fifty ended in another state."}, "notes": ["The moments are spins alone, and a site's is that within a sphere whose radius is about 0.4 of its atom's shortest bond.", "A label such as Ni1 counts that element's sites, in the structure's order.", "The values with spin–orbit coupling rest on a further run, with no atom moved and the spins started along c. All the others leave it out.", "Plain r²SCAN's moments in the antiferromagnetic metals that we tested were about right where the measured ones are large, but 1 to 2 μB too high where those are about 2 μB or less. Plain r²SCAN also gives moments, small or large, to many metals that have no magnetic order."], "caution": "Some of these results are doubtful; see the notes after them.", "structure": {"cell": {"a": 8.188, "b": 3.607, "c": 7.278, "beta": 116.36}, "sites": [["W", "2a", 0, 0, 0], ["Ni", "2c", 0, 0, 0.5], ["Ni", "4i", 0.2483, 0, 0.8707], ["Ni", "4i", 0.2533, 0, 0.3804], ["Rh", "4i", 0.4991, 0, 0.7495]], "relaxed_in": "r²SCAN", "starting_structure": "a calculated one from the Alexandria database"}, "values": {"magnetic_order": "antiferromagnetic", "kind_of_order_is_decided_in_this_method": false, "net_moment_μB_per_formula_unit": 0.0, "site_moments_μB": {"Ni1": [0.79, -0.79], "Ni2": [0.21, -0.21], "Ni3": [0.68, -0.68], "Rh": [0.34, -0.34]}, "with_spin_orbit": {"sizes_of_spin_moments_μB": {"Ni": {"from": 0.21, "to": 0.78}, "Rh": 0.33}}, "without_it_on_the_same_k_points": {"sizes_of_spin_moments_μB": {"Ni": {"from": 0.21, "to": 0.78}, "Rh": 0.34}}, "list_of_orders": [{"order": "the ground state's order (spins opposed in none of the Ni3–Ni3 pairs at 2.52 Å, none of the Ni1–Ni3 pairs at 2.55 Å, all of the Ni2–Ni2 pairs at 2.59 Å, all at 3.70 Å and none of the Ni1–Ni1 pairs at 4.48 Å)", "energy_meV_per_magnetic_atom": -0.3}, {"order": "parallel spins", "energy_meV_per_magnetic_atom": 0}, {"order": "spins opposed in none of the Ni2–Ni2 pairs at 2.59 Å, all at 3.70 Å and all of the Ni1–Ni1 pairs at 4.48 Å (0.2 to 0.7 μB on only 3/5 of the Ni and 0.1 μB on Rh)", "energy_meV_per_magnetic_atom": 39}]}, "ground_state": {"method": "r²SCAN", "program": "dft", "energy_above_hull_meV_per_atom": 95}, "notes_on_the_results": {"notes": ["By their coarse meshes of k-points, the list's energies can be several meV off.", "The magnetic order is undecided, since the lowest states are too close to rank with confidence. One of them has a net moment of 3.0 μB per formula unit, and the values are for another. Spins are parallel out to 5.16 Å, and opposed in all of the Ni3–Ni3 pairs at 5.24 Å and in none at 5.69 Å. That leaves out the Ni atoms with smaller moments.", "This is the lowest state found from 35 collinear starts. The list's distances and energies, per magnetic atom, are from rougher runs with fewer k-points, on the structure relaxed from parallel spins. With the two compared states relaxed and with the full k-points, this state lies 1.9 meV per magnetic atom below parallel spins. The list leaves out further states, from +39 up. The atoms that count as magnetic here are 3/5 of the Ni."]}}